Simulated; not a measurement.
{"formula": "Sr2CaWO6", "space_group": "P2_1/c", "property": "an insulator's gap by GW with its levels iterated, and r²SCAN's screening held", "method": {"name": "evGW₀, starting from the crystal as relaxed in r²SCAN", "program": "VASP 6.6.1; our DFT code", "as_run": ["evGW₀, by VASP on top of our DFT code's G₀W₀, on the structure that r²SCAN relaxed in our DFT code, without spin–orbit coupling or phonons. The levels in G are iterated, while the orbitals and the screening stay r²SCAN's."], "by_quantity": ["band gap, least direct gap: evGW₀"], "in_general": "The quasiparticle levels are put back into the Green's function until they reproduce themselves, while the orbitals and the screening stay r²SCAN's. That suits s and p semiconductors, and fails where r²SCAN's bands are poor. Spin–orbit coupling and phonons are left out. On nine simple solids it missed measured gaps, with phonons' effect removed, by 0.1 eV on average and 0.4 at worst. Our DFT code calculates the first step and VASP the further cycles. Our own scripts extrapolate the first step in plane waves and k-points, add the cycles' change, and interpolate onto denser bands."}, "notes": ["evGW₀, by VASP on top of our DFT code's G₀W₀, on the structure that r²SCAN relaxed in our DFT code, without spin–orbit coupling or phonons. The levels in G are iterated, while the orbitals and the screening stay r²SCAN's."], "values": {"band_gap_by_evGW₀_in_eV": 5.55, "least_direct_gap_by_evGW₀_in_eV": 5.58}, "structure": {"cell": {"a": 5.759, "b": 5.876, "c": 10.026, "beta": 125.22}, "sites": [["Sr", "4e", 0.2391, 0.0426, 0.7485], ["Ca", "2a", 0, 0, 0], ["W", "2d", 0.5, 0, 0.5], ["O", "4e", 0.1918, 0.1874, 0.4602], ["O", "4e", 0.2691, 0.7325, 0.4524], ["O", "4e", 0.3557, 0.0271, 0.2733]], "relaxed_in": "r²SCAN", "starting_structure": "a measured one from the Crystallography Open Database"}, "notes_on_the_results": {"notes": ["Band gap by evGW₀: 5.55 eV, indirect, from the zone-boundary point k = (0, 0.5, 0.5) to Γ. The least direct gap is 5.58 eV, at Γ. Other k-points, in another valley or along a flat band, lie so near an edge in energy that whether the gap is direct is too close to tell. Taken at face value, the valence band is about as high at a point near k = (0.03, 0.37, 0.17) as at the zone-boundary point k = (0, 0.5, 0.5). Here k is in the reciprocal axes of the conventional cell.", "Between the two edge states r²SCAN gives a gap of 3.61 eV, one step of GW from it gives 5.25 and evGW₀ gives 5.55.", "One step keeps only the share Z of the correction, 0.75 at the top and 0.81 at the bottom, and iterating the levels restores part of the rest.", "Convergence: the first step is our DFT code's, extrapolated in its k-mesh and basis, with a remainder that is fitted to higher cutoffs in small cells. What the cycles add to it is VASP's, on 8 k-points with the screening cut off at 100 eV. The numerical error is about ±0.09 eV, its largest part from the first step's extrapolations.", "Spin–orbit coupling narrows r²SCAN's gap by 0.05 eV, which isn't included."], "on_the_method": {"caveats": ["The numerical error is about ±0.09 eV, its largest part from the first step's extrapolations."], "uncertainty_of_the_calculation": {"band gap": "0.09 eV"}}}, "run_times": {"this_calculation": ["Our DFT code, G₀W₀@r²SCAN quasiparticle energies with their ground state, 4 runs (20 atoms): from 10 s (2 k-points, 709 bands, 100 eV screening cutoff) to 40 s (2 k-points, 1,428 bands, 165 eV screening cutoff) on 4 vCPUs (AMD EPYC), summing to 99 s.", "Our DFT code, G₀W₀@r²SCAN quasiparticle energies with their ground state, 2 runs (20 atoms): 28 s (24 k-points, 709 bands, 100 eV screening cutoff) and 44 s (2 k-points, 2,733 bands, 260 eV screening cutoff) on 16 vCPUs (AMD EPYC).", "Our DFT code, r²SCAN single point with band energies, 2 runs (20 atoms, 36 k-points): 8 s (bands at 1 k-point) and 9 s (bands at 8 k-points) on 4 vCPUs (AMD EPYC).", "Our DFT code, r²SCAN+SOC single point with band energies (20 atoms, 36 k-points, with a search for the band edges over many further k-points): 18 s on 16 vCPUs (AMD EPYC)."]}}